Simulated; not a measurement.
{"formula": "CsBi", "space_group": "P2_1/c", "property": "refractive index and optical absorption", "method": {"name": "r²SCAN with spin–orbit coupling, by independent particles, with the shift that would give HSE06's gap without the coupling, and without excitons, local fields or phonons", "program": "dft", "known_error": "In our tests it missed 15 measured gaps of compounds of Tl, Pb or Bi by 0.4 eV on average, mostly too low, and eight refractive indices were 4% too high."}, "notes": ["Each transition is smeared by 0.1 eV, which limits how well an onset is placed.", "The remaining notes are on the crystal's structure and ground state.", "The ground state's band edges weren't searched for again with spin–orbit coupling, so its gap with that may be too wide. The ground state's two gaps alone don't show whether spin–orbit coupling has inverted the bands.", "Without spin–orbit coupling, the gap in r²SCAN+rVV10 of a compound of Pb, Bi or Po can be far wider than the real one, as it is in PbTe and Bi₂Te₃."], "structure": {"cell": {"a": 15.297, "b": 7.638, "c": 14.441, "beta": 113.87}, "sites": [["Cs", "4e", 0.1058, 0.1996, 0.4718], ["Cs", "4e", 0.1582, 0.5781, 0.6842], ["Cs", "4e", 0.3458, 0.6226, 0.047], ["Cs", "4e", 0.3808, 0.1428, 0.8684], ["Bi", "4e", 0.0731, 0.7029, 0.3756], ["Bi", "4e", 0.1, 0.0664, 0.7331], ["Bi", "4e", 0.3972, 0.1034, 0.1458], ["Bi", "4e", 0.4326, 0.6625, 0.8146]], "relaxed_in": "r²SCAN+rVV10", "starting_structure": "a calculated one from the Materials Project"}, "values": {"refractive_index_at_long_wavelengths": 3.35, "electronic_permittivity": 11.6, "refractive_index_at_589_nm": 2.35, "refractive_index_at_589_nm_by_polarisation": {"along b": 1.77, "at 48° from c": 2.63, "at 24° from a": 2.67}, "birefringence_at_long_wavelengths": 1.285, "birefringence_at_589_nm": 0.902, "abbe_number": null, "onset_of_direct_absorption_at_1_per_μm_eV": 0.64, "onset_above_band_gap_eV": 0.01, "onset_of_direct_absorption_at_10_per_μm_eV": 0.93, "direct_absorption_at_589_nm_per_μm": 32, "efficiency_of_an_ideal_solar_cell_0.5_μm_thick_by_direct_absorption_percent": 19.9}, "ground_state": {"method": "r²SCAN+rVV10", "program": "dft", "energy_above_hull_meV_per_atom": 0, "magnetic_order": "none"}, "notes_on_the_results": {"notes": ["Every transition is moved up by 0.23 eV, which without the coupling would make the least direct gap 0.71 eV, as in HSE06. The coupling narrows r²SCAN's least direct gap by 0.07 eV, to 0.41 eV, which the shift makes 0.64 eV. It narrows r²SCAN's band gap by 0.08 eV, and the same change turns the 0.71 eV in HSE06 into 0.63 eV.", "Some polarisation reaches 1 per μm at 0.64 eV, and at 0.81 eV all of them do, a spread of 0.18 eV. The first polarisation lies along b and the last at 8° from c, 90° apart.", "Up to 8 eV, the mean ε₂, smoothed by 0.1 eV, has peaks of 8.2 at 0.9 eV, 9.7 at 1.8 eV and 7.5 at 4.1 eV.", "Light of 589 nm lies above the direct gap, so the index there is the real part of a complex one, which we haven't tested and which can change fast with the wavelength. The mean index doesn't rise from 656 nm to 486, where it is 2.82 and 2.39, so it has no Abbe number.", "The mean indices, the absorption, its onsets and the efficiency are from n and k averaged over the three principal polarisations, whose permittivities are the eigenvalues of the complex tensor. The electronic permittivity is the mean of those eigenvalues in the static limit, and so needn't be the mean index squared. At 589 nm the three polarisations have indices of 1.77, 2.63 and 2.67, and coefficients 4πk/λ of 44, 28 and 24 per μm. The onsets that are given for single polarisations are for linear ones, which needn't be these. Where the polarisations differ much, a real film or powder can be far from their mean, depending on its grains' size and orientation. Strong transitions at lower photon energies push at least one polarisation's ε₁ near or below zero there. Local fields and those transitions' lifetimes would move and weaken that resonance, so the values at this wavelength are only rough.", "Sunlight (AM1.5G) offers 61.4 mA/cm² above the band gap of 0.63 eV, of which a film 500 nm thick on a mirror, with no reflection at its front, absorbs 61.1. With only the radiative loss of a perfect absorber with that gap, a film's efficiency would be 19.9%.", "Without the coupling, by the same functional and shift, absorption would reach 1 per μm at 0.79 eV, which is 0.08 eV above its band gap of 0.71 eV; the spread between polarisations would be 0.54 eV; at 589 nm the absorption would be 29 per μm and the index 3.38; a film's efficiency would be 22.2%.", "HSE06's own gap with the coupling is 0.51 eV, where this spectrum takes 0.63."]}, "run_times": {"this_property": ["r²SCAN single point (32 atoms, 9 k-points): 25 s on 4 vCPUs (AMD EPYC).", "r²SCAN single point (32 atoms, 32 k-points): 22 s on 16 vCPUs (AMD EPYC).", "r²SCAN single point with band energies, 2 runs (32 atoms, 16 k-points): 22 s (bands at 5 k-points) and 49 s (bands at 46 k-points) on 16 vCPUs (AMD EPYC).", "HSE06 single point with band energies (32 atoms, 4 k-points, bands at 3 k-points): 44 s on 32 vCPUs (AMD EPYC).", "r²SCAN+SOC single point with band energies (32 atoms, 12 k-points, with a search for the band edges over many further k-points): 78 s on 16 vCPUs (AMD EPYC).", "r²SCAN+SOC ground state and band symmetries (32 atoms, 16 k-points): 30 min on 16 vCPUs (AMD EPYC).", "r²SCAN+SOC single point with independent-particle optics (32 atoms, 9 k-points, 72-point k-mesh for the optics, 882 bands): 18 min on 16 vCPUs (AMD EPYC).", "r²SCAN single point with independent-particle optics, 2 runs (32 atoms, 441 bands): 2.1 min (9 k-points, 72-point k-mesh for the optics) and 2.3 min (32 k-points, 16-point k-mesh for the optics, k·p interpolation between the k-points) on 16 vCPUs (AMD EPYC).", "Together these used 15 vCPU-hours."]}}